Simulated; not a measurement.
{"formula": "BaAu2GaSn", "space_group": "P4/nmm", "property": "Bader charges", "method": {"name": "r²SCAN, with Bader's analysis of the density", "program": "our DFT code", "known_error": "In our tests on over 100 crystals, our DFT code's and VASP's mean charges of an element differed by 0.01 e in the median, and by about 0.3 e at most, in perchlorates, where our DFT code's match a calculation with all the electrons."}, "notes": ["Sites are numbered by element in the order of the structure's list, and are given only where an element's atoms differ by 0.05 e or more.", "A Bader charge is not an oxidation state: in a salt it's usually smaller, and in an alloy it also counts how the atoms share the space.", "Our own script averages the atoms' charges, and gives any maximum of the density on a bond between two like atoms of a non-metal or metalloid to those atoms.", "Electrons between the atoms, as in an electride, count as an atom's unless the density has a maximum there.", "The values leave out spin–orbit coupling."], "values": {"mean_charges_e": {"Ba": 1.31, "Au": -0.98, "Ga": 0.34, "Sn": 0.3}, "charges_of_unlike_sites_e": {"Au1": -0.82, "Au2": -1.13}, "mean_basin_volumes_Å3": {"Ba": 26.4, "Au": 27.4, "Ga": 17.9, "Sn": 23.8}}, "structure": {"origin_choice": 2, "cell": {"a": 4.742, "c": 10.922}, "sites": [["Ba", "2c", 0.25, 0.25, 0.2553], ["Au", "2a", 0.75, 0.25, 0], ["Au", "2c", 0.25, 0.25, 0.6092], ["Ga", "2b", 0.75, 0.25, 0.5], ["Sn", "2c", 0.25, 0.25, 0.8661]], "relaxed_in": "r²SCAN", "starting_structure": "a calculated one from the Open Quantum Materials Database"}, "ground_state": {"method": "r²SCAN", "program": "our DFT code", "energy_above_hull_meV_per_atom": 3, "magnetic_order": "none"}, "run_times": {"this_property": ["Our DFT code, r²SCAN single point with Bader charges (10 atoms, 384 k-points): 32 s on 4 vCPUs (AMD EPYC)."]}}